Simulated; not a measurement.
{"film": "Mo", "face": "Mo(321)", "precursor": "Mo(PhEt)2", "co_reactants": ["O3", "H2"], "abbreviations": {"PhEt": "ethylbenzene, C8H10"}, "about": "A calculated cycle of thermal atomic layer deposition (ALD), in growth on one face of the film itself, so it says nothing of nucleation on another material. Its values are calculated, and use a measurement only where they say so. The precursor and the process may never have been tried, and volatility wasn't calculated. * marks an adsorbed species, (g) a gas and (s) a solid. Formulas show which atoms are joined, and no multiple bonds.", "caveat": "In rev-vdW-DF2's tests of this slab with Cl, CO and an adatom, a finer k-mesh than the energies' moved an energy of adsorption by up to 0.02 eV (0.9%), a wider cell (where the site was the same) by 0.010 eV (0.5%), and more held layers by 0.007 eV (0.4%), where the percentages are of those energies' mean size.", "series": ["Thermal ALD on Mo(321) with O3 and then H2, in which the metal's precursor changes", "Thermal ALD on Mo(321) from Mo(PhEt)2, in which the co-reactant changes", "Thermal ALD from Mo(PhEt)2 and O3 and then H2, in which the film or its face changes"], "conditions": "Mo(PhEt)2 at 10 Pa for 2 s, then O3 at 100 Pa for 10 s, then H2 at 100 Pa for 10 s, each followed by 5 s in vacuum.", "method": {"slab": "The slab was cut from the crystal at rev-vdW-DF2's lattice (a = 3.149 Å), and is 8.2 Å thick, with its lowest 45% of atoms held. It has narrow (110) terraces, between close-packed steps.", "dft": "Plane-wave PAW DFT in our DFT code. Each adsorbed fragment and each step was calculated alone on a slab about 11 to 14 Å wide. Learned potentials proposed poses and paths, and rev-vdW-DF2 gave the structures and the adsorbates' harmonic vibrations. r²SCAN+rVV10, optB88-vdW and RPBE are single points on those. optB88-vdW is close kin to rev-vdW-DF2, so their agreement shows little. RPBE has no dispersion, and can leave a molecule unbound on those structures, which acts as a false barrier to its landing, so its kinetics means little for bulky precursors.", "network": "The steps were listed by rule: the loss of each ligand, the scissions of small fragments, chosen transfers of H and of ligands, and the ways to volatile products. A step outside that list may be faster. A metal complex or silane that any of our cycles doses is taken only in the pose in which it lands, even where a step makes it on the face. Some have a form that is lower by 0.2 to about 2 eV, so such a step can be far too slow. A larger ligand breaks down only by the one or two routes that a rough search with the learned potential PET-MAD found easiest, and takes H in one order. That choice matters: for one Ru precursor, adding other cycles' carbon fragments cut the growth 7 to 600 times, and the precursor's own deposition thousands of times.", "rates": "Harmonic transition-state theory, on the adsorbates' own modes less a saddle's lowest, with those under 50 cm⁻¹ raised to that, and ideal gases with their full entropy. There's no tunnelling, and equivalent paths count once. Diffusion and a molecule's landing in its adsorbed state are assumed to have no barrier. An atom joins or leaves a solid, with no barrier, as a bare adatom. On a flat face a lone one usually lies well above the solid, so the last ligand may leave more easily at a real step or island. A metal atom can also do so with one of the face's O, as at a kink, and in a further run with one halogen. Either can give etching, which may or may not be real. Where DFT's layers of a compound film's own elements, or of Al or Zn, gather into islands, atoms also pass straight between those and the solids, which can speed etching as well as growth, though a step's values are a lone adatom's. Other atoms first have to leave theirs.", "simulation": "Our own mean-field rate equations, with 15 sites a nm² and nothing fitted to measurements, ran from the clean face for up to 100 cycles. Residues can go on building up for thousands, so even a growth that isn't marked as still changing may later fall, or stop. By-products never return, one with a metal, Si or B but no C or H leaves no faster than its vapour pressure in that functional allows (where it isn't also a reactant, and the calculated solids and 100 Pa of O2 can make it up; RPBE's is often many powers of ten above the others', and can give false etching), and the face keeps its structure. In a cycle, residues stay on top and block the face, and a solid that their chemical potentials favour is only noted. The precursor was also run by itself, on the steps that all its cycles on this face share, and once more with its metal's carbides, nitrides, oxides and phosphides free to grow and one atomic layer of the film within reach. Any carbon of its own can also become graphite, with no barrier, in a third such run, and in no other. In those three its own O, and its N except on a nitride, are crowded as its other fragments are. No other solid has a surface of its own, so the model can miss the growth of an oxide that ends a real window. The cycles ended sooner only where they repeated exactly, or were very slow to integrate. Any others are marked as still changing if their deposit varied by over 5% plus 0.005 atoms a nm² in the last 30, unless they swing. A swing's mean can depend on the time steps. Bare foreign adatoms that are under 1e-20 a site name no solid, unless the face also holds islands of them, or bare carbon chains.", "crowding": "A fragment's binding weakens as in DFT's layers of it, or of one with the same two or more atoms other than H, and steeply beyond the densest, which a small cell can make too sharp for a large ligand. Any other, and NH3, is raised by the layer's spreading pressure times its van der Waals footprint, and if it's volatile by at most its binding. Any attraction in DFT's layers is left out, unless single atoms gather into islands. A gas with a calculated vapour pressure counts as volatile above 1e-4 Pa, a sharp switch that can itself start or stop the growth. Only this cycle's own layers lend their curves, so another cycle on this face may crowd the same fragment differently. A molecule that may lie on top of the layer takes almost no room, so one that evaporates slowly can pile up past a layer. A metal complex's saddle is raised as its reactants are, and any other by the mean of its two sides. There are no hydrogen bonds between unlike species, so NH3 and H2O are hindered too much. In 5678 of our rev-vdW-DF2 calculations of a fragment or a saddle in a layer of another, made after this rule was chosen, the mean rise was 0.52 eV, and 0.80 eV by this rule, whose mean error was 0.50 eV (77% of the rises' mean size). 40% of those layers were of O, CO, Cl or F, and 75% on pure metals. A full layer can jam, since a step's products need their whole size in it, which can give a false lack of growth. Growth can be very sensitive to those sizes: making one residue 7% smaller cut one cycle's a hundredfold, and giving fragments that differ only in H their own sizes, in place of one, moved some onsets by over 200 K, in several functionals alike. The model also assumes that H crowds only H, that bare metal atoms crowd only each other, that a co-reactant's own O, N, halogen, Si, B, Al or Zn species crowd only each other (but for O beside a halide or oxide precursor), and that all the rest crowd each other. In DFT's layers those groups do crowd each other. The assumption stands in for a real layer's defects and for reactions on top of it, so the groups' amounts can add up to more than a real face holds. One further run has a single group. Where a layer was calculated in two cells, and its lone fragment binds more strongly in the wider one than in the narrower, that gain is left out, as is any smaller repulsion."}, "checks_against_measurements": ["This model missed our pass mark against published processes (70% of each outcome right, and temperatures within 50 K, better than guessing their median and 75% in order). So did an earlier version, whose cases guided its changes. It ran at its own doses, on flat faces, and is fitted to no case, but wasn't built blind to any. Growth counted, self-limited or not, at any temperature that the paper tried, unless one foreign solid stayed favoured. The figures are rev-vdW-DF2's. Its new cases are too few for a pass. Of 6 processes that grew the metal, it grew it in 3, but all of those are just old cases with one more dose. In 6 that grew an oxide or a nitride, it grew no metal, but nothing else either. For 7 precursors, its temperatures of decomposition were a mean 219 K from the published ones (42% of the absolute temperature; +162 K with its sign), or 120 K (23%; +40 K) if their carbon can become graphite, against 85 K for guessing their median. Many of the published ones are only upper bounds, and one is disputed. On the old cases, which are no test of the changes, it grew the metal in 19 of the 24 that did (RPBE in 4, and rev-vdW-DF2 in 2 if every adsorbate crowds every other), and wrongly in 3 of the 11 that didn't. It was off by 78 K (16%; +58 K) in 18 lowest reported temperatures of growth, against 47 K for guessing, and by 267 K (50%; +255 K) in 8 of decomposition, or 126 K (24%; +37 K) with graphite, against 86 K. Temperatures outside 50 to 650 °C count as those ends, and without graphite 9 of the 15 precursors didn't decompose below 650 °C. Most of the processes that grew the metal burn the ligands of Ru, Rh or Ir, and none confirms the model's growth from a chloride, or of a silicide or an aluminide.", "Against the tabulated enthalpies of 26 whole reactions of 12 precursors (halides, carbonyls and RuO₄), for each molecule of precursor, the mean absolute error was 1.57 eV (47% of the mean size) in rev-vdW-DF2, 1.59 (47%) in r²SCAN+rVV10, 1.94 (57%) in optB88-vdW and 1.76 (52%) in RPBE. Every one was too far uphill in every method, so the methods' spread doesn't show this error. VASP repeated three of them in all but RPBE, and was a further 0.05 to 0.36 eV uphill (2% to 13% of the error). In rev-vdW-DF2, 93 differences between them of over 0.3 eV (5.1 on average) were 15% off, and 95% had the right sign. So rev-vdW-DF2 missed our pass mark (0.5 eV and 15%). For 3 that burn two precursors' ligands, the mean absolute error was 5.53 eV (8.9% of the mean size) in rev-vdW-DF2, 4.46 (7.1%) in r²SCAN+rVV10, 5.67 (9.1%) in optB88-vdW and 4.88 (7.8%) in RPBE. So rev-vdW-DF2 missed our pass mark (the same).", "Against 15 barriers of small molecules on Ru, Rh, Ir and NiAl, derived from measurements (three are those of functionals that match molecular beams, one of them RPBE), the mean absolute error was 0.41 eV (46% of the mean size) in rev-vdW-DF2, 0.50 (55%) in r²SCAN+rVV10, 0.35 (39%) in optB88-vdW and 0.16 (18%) in RPBE. On average rev-vdW-DF2 put the 7 from the gas 0.56 eV (77%) too low, the 5 splittings on the surface 0.29 eV (31%) too low and the 3 recombinations 0.28 eV (22%) too high. In rev-vdW-DF2, 29 differences between them of over 0.2 eV (0.87 on average) were 58% off, and 86% had the right sign. So rev-vdW-DF2 missed our pass mark (0.2 eV and 25%, with differences under 50% off and 85% right in sign). RPBE met it. Trends between faces are barely tested. No measured case had a halogen, a precursor or a large ligand, or was on Mo or a silicide.", "Against 9 binding energies of H, O and small molecules on Ru, Rh and Ir, derived from measurements, the mean absolute error was 0.33 eV (29% of the mean size) in rev-vdW-DF2, 0.49 (43%) in r²SCAN+rVV10, 0.33 (29%) in optB88-vdW and 0.29 (25%) in RPBE. In rev-vdW-DF2, all of them were too strong. RPBE's error is mostly that of NH₃ and two alkanes, which it binds too weakly or not at all. In rev-vdW-DF2, 7 differences between them of over 0.2 eV (0.61 on average) were 25% off, and 100% had the right sign. So rev-vdW-DF2 missed our pass mark (0.2 eV and 25%, with differences under 50% off and 85% right in sign). Trends between faces are barely tested. No measured case had a halogen, a precursor or a large ligand, or was on Mo or a compound."], "this_network": {"fragments": 79, "steps": {"with a saddle": 138, "with no saddle on their lowest proposed path": 3, "with an estimated top": 1, "dropped, since a fragment of theirs falls apart by itself": 1}, "layers": 11}, "how_steps_are_given": "All are for the bare face, and count from reactants that lie apart, so crowding changes them. A rate is the constant times each reactant's coverage, and a landing's is for one site at its dose's pressure. The bonds and the prefactor are rev-vdW-DF2's, and the prefactor goes with the electronic barrier at 300 °C. The lists of fastest steps rank only scissions, chosen transfers and desorption, and not additions or most other reverse steps, which may be faster.", "cycle": {"simulation": "rev-vdW-DF2's at 375 °C", "outcome": "self-limited growth", "its last cycle's balance for each Mo atom, to two figures, without traces but with side reactions, which an endless supply of gas can make huge": "Mo(PhEt)2(g) + 950000 O3(g) → Mo(s) + 1.6 PhEt(g) + 0.33 cyclo[C(CHCH2)CHCHCHCHCH](g) + 0.7 CO2(g) + 0.21 CO(g) + 0.77 H2(g) + 1.4e+06 O2(g) + 0.13 H2O(g)", "doubt": "On a real face they may stay, or react in another way.", "route": "One closed route along that cycle's net flows, for one unit of Mo. Others run beside it, so its net reaction needn't be the balance. On balance this route takes up no O3 and H2.", "net": {"reaction": "Mo(PhEt)2(g) → Mo(s) + 2 PhEt(g)", "electronic energy, and free energy at 200, 300 and 400 °C with each gas at 1 bar, in eV": {"rev-vdW-DF2": [-1.35, -2.31, -2.52, -2.72], "r²SCAN+rVV10": [-1.34, -2.31, -2.51, -2.71], "optB88-vdW": [-1.43, -2.4, -2.6, -2.8], "RPBE": [-1.84, -2.81, -3.01, -3.21]}, "agreement": "The functionals agree on the sign at 300 °C, where they differ by up to 0.50 eV, or 19% of its mean size.", "by_other_methods": {"about": "Enthalpy at 298 K, partly from measurement. The gases and the solid's free atoms are in each method, in Gaussians, with rev-vdW-DF2's vibrations. The atoms condense by their elements' measured enthalpies of sublimation (CRC Handbook, 2000), and a compound forms from its elements in rev-vdW-DF2. It has no spin–orbit coupling, whose lowering of a heavy atom would put deposition further downhill. No rate or simulation uses it. Against the tabulated enthalpies of 12 reductions of gaseous halides and oxides by H₂, the mean absolute error was 0.46 eV (20% of the mean size) in ωB97M-V, 0.55 (23%) in ωB97M(2) and 0.35 (15%) in CCSD(T). So ωB97M-V missed our pass mark (0.5 eV and 15%). On the 26 reactions by which the slabs' methods were checked, the mean absolute error was 0.72 eV (21% of the mean size) in ωB97M-V, 0.85 (25%) in ωB97M(2) and 0.32 (9.4%) in CCSD(T). On the 3 that burn ligands, the mean absolute error was 1.68 eV (2.7% of the mean size) in ωB97M-V, 1.68 (2.7%) in ωB97M(2) and 0.32 (2.1%) in CCSD(T) (on the 1 that gave a value). No scored case had Rh or Ir.", "enthalpy_at_25_°C_eV": {"CCSD(T)": -1.45, "ωB97M-V": -2.01, "ωB97M(2)": -1.09}}}, "doses": [{"dose": "Mo(PhEt)2", "sum": "Mo(PhEt)2(g) → Mo(s) + 2 PhEt(g)", "steps": [{"step": "Mo(PhEt)2(g) → Mo(PhEt)2*", "rev-vdW-DF2": [-5.75, 0.0, 3.7, 3.6, 3.6], "r²SCAN+rVV10": [-6.38, 0.0, 3.7, 3.6, 3.6], "optB88-vdW": [-5.53, 0.0, 3.7, 3.6, 3.6], "RPBE": [-2.89, 0.0, 3.7, 3.6, 3.6]}, {"step": "Mo(PhEt)2* → Mo(PhEt)* + PhEt*", "rev-vdW-DF2": [-0.47, 0.33, 9.3, 10.0, 10.4], "r²SCAN+rVV10": [-0.58, 0.38, 8.8, 9.6, 10.1], "optB88-vdW": [-0.36, 0.26, 10.0, 10.6, 10.9], "RPBE": [-0.09, 0.27, 9.9, 10.5, 10.9], "bonds_at_the_saddle": "Mo–C 3.25 Å", "log10_prefactor": 12.9}, {"step": "PhEt* → PhEt(g)", "times": "2", "rev-vdW-DF2": [2.62, 2.62, -10.0, -5.0, -1.6], "r²SCAN+rVV10": [3.01, 3.01, -14.1, -8.4, -4.5], "optB88-vdW": [2.41, 2.41, -7.8, -3.2, 0.0], "RPBE": [0.84, 0.84, 9.0, 10.7, 11.8], "log10_prefactor": 18.0}, {"step": "MoO(PhEt)* → MoO* + PhEt*", "rev-vdW-DF2": [0.06, 0.74, 4.3, 5.7, 6.8], "r²SCAN+rVV10": [0.05, 0.82, 3.4, 5.0, 6.2], "optB88-vdW": [0.05, 0.62, 5.5, 6.8, 7.7], "RPBE": [-0.15, 0.52, 6.6, 7.7, 8.4], "bonds_at_the_saddle": "Mo–C 3.21 Å", "log10_prefactor": 12.3}, {"step": "MoO* → Mo(s) + O*, as at a kink, with no saddle by assumption", "reaction_energy_eV": {"rev-vdW-DF2": -0.34, "r²SCAN+rVV10": -0.37, "optB88-vdW": -0.3, "RPBE": -0.28}}, {"step": "Mo(PhEt)* + O* → MoO(PhEt)*", "rev-vdW-DF2": [-0.08, 3.2, 4.9, 6.0], "r²SCAN+rVV10": [-0.07, 0.95, 2.5, 4.3, 5.5], "optB88-vdW": [-0.12, 0.85, 3.5, 5.1, 6.2], "RPBE": [-0.1, 0.79, 4.1, 5.6, 6.7], "bonds_at_the_saddle": "Mo–O 3.13 Å", "log10_prefactor": 12.6}]}]}, "competing_reactions": {"fastest_steps_of_each_reactant_and_ligand": {"Mo(PhEt)2*": [{"step": "Mo(PhEt)2* → Mo(PhEt)* + PhEt*", "values": "as above"}, {"step": "Mo(PhEt)2* → Mo(cyclo[C(CHCH3)CHCHCHCHCH])(PhEt)* + H*", "rev-vdW-DF2": [-0.76, 0.42, 9.4, 9.9, 10.3], "r²SCAN+rVV10": [-0.94, 0.43, 9.2, 9.8, 10.2], "optB88-vdW": [-0.68, 0.51, 8.4, 9.1, 9.6], "RPBE": [-0.1, 0.77, 5.7, 6.8, 7.7], "bonds_at_the_saddle": "C–H 1.57 Å", "log10_prefactor": 13.6}, {"step": "Mo(PhEt)2* + O* → Mo(cyclo[C(CHCH3)CHCHCHCHCH])(PhEt)* + OH*", "rev-vdW-DF2": [0.02, 1.41, -1.0, 1.3, 3.0], "r²SCAN+rVV10": [-0.09, 1.45, -1.4, 1.0, 2.8], "optB88-vdW": [0.1, 1.4, -0.9, 1.4, 3.1], "RPBE": [0.56, 1.76, -4.7, -1.7, 0.5], "bonds_at_the_saddle": "C–H 1.62 Å, H–O 1.08 Å", "log10_prefactor": 13.8}, {"step": "Mo(PhEt)2* → Mo(PhEt)2(g)", "rev-vdW-DF2": [5.75, 5.75, -44.2, -33.4, -25.8], "r²SCAN+rVV10": [6.38, 6.38, -50.9, -38.9, -30.5], "optB88-vdW": [5.53, 5.53, -41.9, -31.5, -24.2], "RPBE": [2.89, 2.89, -13.7, -8.2, -4.4], "log10_prefactor": 17.2}], "H2*": [{"step": "H2* → 2 H*", "rev-vdW-DF2": [-1.09, 0.04, 13.0, 13.1, 13.1], "r²SCAN+rVV10": [-1.22, 0.01, 13.0, 13.1, 13.1], "optB88-vdW": [-1.1, 0.05, 13.0, 13.1, 13.1], "RPBE": [-1.1, 0.03, 13.0, 13.1, 13.1], "bonds_at_the_saddle": "H–H 1.11 Å", "log10_prefactor": 13.4}, {"step": "H2* → H2(g)", "rev-vdW-DF2": [0.44, 0.44, 10.3, 11.0, 11.5], "r²SCAN+rVV10": [0.57, 0.57, 8.9, 9.9, 10.5], "optB88-vdW": [0.41, 0.41, 10.6, 11.3, 11.8], "RPBE": [0.27, 0.27, 12.1, 12.5, 12.8], "log10_prefactor": 14.9}], "PhEt*": [{"step": "PhEt* → cyclo[C(CHCH3)CHCHCHCHCH]* + H*", "rev-vdW-DF2": [-0.94, 0.18, 11.9, 12.1, 12.3], "r²SCAN+rVV10": [-1.07, 0.19, 11.8, 12.0, 12.2], "optB88-vdW": [-0.92, 0.19, 11.9, 12.1, 12.2], "RPBE": [-0.8, 0.29, 10.8, 11.2, 11.5], "bonds_at_the_saddle": "C–H 1.44 Å", "log10_prefactor": 13.7}, {"step": "PhEt* + O* → cyclo[C(CHCH3)CHCHCHCHCH]* + OH*", "rev-vdW-DF2": [-0.16, 1.14, 1.4, 3.3, 4.7], "r²SCAN+rVV10": [1.19, 0.8, 2.9, 4.3], "optB88-vdW": [-0.15, 1.16, 1.2, 3.2, 4.6], "RPBE": [-0.14, 1.26, 0.1, 2.2, 3.8], "bonds_at_the_saddle": "C–H 1.44 Å, H–O 1.20 Å", "log10_prefactor": 13.3}, {"step": "PhEt* → PhEt(g)", "values": "as above"}]}, "the_precursor_alone": {"gases_given_off_less_taken_up_per_nm2": {"H2(g)": 7.8, "Mo(PhEt)2(g)": -0.78}, "left_on_each_nm2": {"C2*": 5.0, "C*": 2.4}, "one_of_its_routes": "Mo(PhEt)2(g) → Mo(s) + 10 H2(g) + 8 C2*", "steps": [{"step": "Mo(PhEt)2(g) → Mo(PhEt)2*", "values": "as above"}, {"step": "Mo(PhEt)2* → Mo(PhEt)* + PhEt*", "values": "as above"}, {"step": "Mo(PhEt)* → Mo(cyclo[C(CHCH3)CHCHCHCHCH])* + H*", "rev-vdW-DF2": [-0.58, 0.34, 10.0, 10.6, 11.0], "r²SCAN+rVV10": [-0.63, 0.43, 9.1, 9.8, 10.4], "optB88-vdW": [-0.69, 0.27, 10.7, 11.2, 11.5], "RPBE": [0.1, 12.5, 12.7, 12.8], "bonds_at_the_saddle": "C–H 1.49 Å", "log10_prefactor": 13.6}, {"step": "Mo(cyclo[C(CHCH3)CHCHCHCHCH])* → Mo* + cyclo[C(CHCH3)CHCHCHCHCH]*", "note": "Its lowest proposed path had no saddle. Any further barrier is the height of a pose on that path over the lowest one.", "rev-vdW-DF2": [-0.19, 10.9, 11.2, 11.4], "r²SCAN+rVV10": [-0.25, 0.2, 11.1, 11.4, 11.6], "optB88-vdW": [-0.11, 0.29, 10.2, 10.6, 10.9], "RPBE": [0.05, 0.45, 8.4, 9.2, 9.7], "log10_prefactor": 13.1}, {"step": "PhEt* → cyclo[C(CHCH3)CHCHCHCHCH]* + H*", "values": "as above"}, {"step": "cyclo[C(CHCH3)CHCHCHCHCH]* → cyclo[C(CHCH2)CHCHCHCHCH]* + H*", "times": "2", "rev-vdW-DF2": [-0.49, 0.36, 10.1, 10.5, 10.9], "r²SCAN+rVV10": [-0.61, 0.34, 10.3, 10.7, 11.0], "optB88-vdW": [-0.43, 0.42, 9.4, 10.0, 10.4], "RPBE": [-0.31, 0.41, 9.5, 10.1, 10.5], "bonds_at_the_saddle": "C–H 1.48 Å", "log10_prefactor": 13.7}, {"step": "cyclo[C(CHCH2)CHCHCHCHCH]* → cyclo[C(CHCH)CHCHCHCHCH]* + H*", "times": "2", "rev-vdW-DF2": [-0.24, 0.84, 6.2, 7.5, 8.4], "r²SCAN+rVV10": [-0.31, 5.8, 7.2, 8.1], "optB88-vdW": [-0.19, 0.97, 4.9, 6.4, 7.4], "RPBE": [-0.16, 1.17, 2.8, 4.6, 5.9], "bonds_at_the_saddle": "C–H 1.72 Å", "log10_prefactor": 14.9}, {"step": "cyclo[C(CHCH)CHCHCHCHCH]* → cyclo[C(CHCH)CCHCHCHCH]* + H*", "times": "2", "rev-vdW-DF2": [-0.2, 0.78, 6.3, 7.4, 8.2], "r²SCAN+rVV10": [-0.21, 0.84, 5.6, 6.9, 7.8], "optB88-vdW": [-0.09, 0.94, 4.6, 6.0, 7.0], "RPBE": [0.13, 1.14, 2.4, 4.3, 5.6], "bonds_at_the_saddle": "C–H 1.62 Å", "log10_prefactor": 14.3}, {"step": "cyclo[C(CHCH)CCHCHCHCH]* → cyclo[C(CHCH)CCCHCHCH]* + H*", "times": "2", "rev-vdW-DF2": [-0.97, 0.15, 12.4, 12.6, 12.7], "r²SCAN+rVV10": [-1.05, 0.16, 12.4, 12.5, 12.7], "optB88-vdW": [-0.99, 0.18, 12.1, 12.3, 12.5], "RPBE": [-1.05, 0.16, 12.4, 12.6, 12.7], "bonds_at_the_saddle": "C–H 1.44 Å", "log10_prefactor": 13.9}, {"step": "cyclo[C(CHCH)CCCHCHCH]* → cyclo[C(CHC)CCCHCHCH]* + H*", "times": "2", "rev-vdW-DF2": [-0.5, 0.44, 9.8, 10.4, 10.9], "r²SCAN+rVV10": [-0.57, 0.49, 9.3, 10.0, 10.6], "optB88-vdW": [-0.52, 0.46, 9.6, 10.3, 10.8], "RPBE": [-0.54, 0.47, 9.5, 10.2, 10.7], "bonds_at_the_saddle": "C–H 1.68 Å", "log10_prefactor": 14.3}, {"step": "cyclo[C(CHC)CCCHCHCH]* → cyclo[C(CC)CCCHCHCH]* + H*", "times": "2", "rev-vdW-DF2": [-0.19, 1.03, 3.6, 5.3, 6.5], "r²SCAN+rVV10": [-0.28, 1.06, 3.2, 5.0, 6.2], "optB88-vdW": [-0.2, 1.04, 3.4, 5.2, 6.4], "RPBE": [-0.18, 1.07, 3.0, 4.9, 6.1], "bonds_at_the_saddle": "C–H 1.68 Å", "log10_prefactor": 14.3}, {"step": "cyclo[C(CC)CCCHCHCH]* → CCHCHCHC(C)CC*", "times": "2", "rev-vdW-DF2": [0.15, 4.9, 6.4, 7.5], "r²SCAN+rVV10": [0.03, 0.86, 5.1, 6.6, 7.7], "optB88-vdW": [0.21, 0.97, 4.0, 5.7, 6.9], "RPBE": [4.9, 6.4, 7.5], "bonds_at_the_saddle": "C–C 2.07 Å", "log10_prefactor": 14.2}, {"step": "CCHCHCHC(C)CC* → CCHCHCHCC* + C2*", "times": "2", "rev-vdW-DF2": [-0.79, 0.34, 9.9, 10.5, 11.0], "r²SCAN+rVV10": [-0.86, 0.36, 9.7, 10.3, 10.8], "optB88-vdW": [-0.79, 0.35, 9.8, 10.4, 10.9], "RPBE": [-0.87, 0.34, 9.8, 10.5, 10.9], "bonds_at_the_saddle": "C–C 1.95 Å", "log10_prefactor": 13.5}, {"step": "CCHCHCHCC* → CCCHCHCC* + H*", "times": "2", "rev-vdW-DF2": [-0.13, 0.95, 4.9, 6.4, 7.4], "r²SCAN+rVV10": [-0.28, 1.01, 4.2, 5.8, 7.0], "optB88-vdW": [-0.16, 1.0, 4.4, 5.9, 7.1], "RPBE": [-0.32, 1.06, 3.7, 5.4, 6.6], "bonds_at_the_saddle": "C–H 1.71 Å", "log10_prefactor": 14.7}, {"step": "CCCHCHCC* → CCCHCCC* + H*", "times": "2", "rev-vdW-DF2": [0.08, 1.0, 3.7, 5.3, 6.5], "r²SCAN+rVV10": [0.0, 1.02, 3.5, 5.2, 6.3], "optB88-vdW": [0.1, 1.1, 2.7, 4.5, 5.7], "RPBE": [0.23, 1.23, 1.3, 3.4, 4.8], "bonds_at_the_saddle": "C–H 1.52 Å", "log10_prefactor": 14.2}, {"step": "CCCHCCC* → CHCCC* + C2*", "times": "2", "rev-vdW-DF2": [-0.64, 0.66, 7.1, 8.1, 8.9], "r²SCAN+rVV10": [-0.7, 0.68, 6.9, 8.0, 8.8], "optB88-vdW": [-0.49, 0.84, 5.2, 6.6, 7.6], "RPBE": [-0.47, 0.85, 5.1, 6.5, 7.5], "bonds_at_the_saddle": "C–C 1.93 Å", "log10_prefactor": 14.0}, {"step": "CHCCC* → CHC* + C2*", "times": "2", "rev-vdW-DF2": [-0.75, 0.38, 9.3, 10.0, 10.5], "r²SCAN+rVV10": [-0.92, 0.38, 9.3, 10.0, 10.5], "optB88-vdW": [-0.83, 0.37, 9.4, 10.1, 10.5], "RPBE": [-0.84, 0.39, 9.2, 9.9, 10.4], "bonds_at_the_saddle": "C–C 1.95 Å", "log10_prefactor": 13.3}, {"step": "CHC* → C2* + H*", "times": "2", "rev-vdW-DF2": [-0.21, 0.73, 6.6, 7.7, 8.6], "r²SCAN+rVV10": [-0.31, 0.73, 6.5, 7.7, 8.5], "optB88-vdW": [-0.24, 0.76, 6.2, 7.4, 8.3], "RPBE": [-0.24, 0.77, 6.1, 7.3, 8.2], "bonds_at_the_saddle": "C–H 1.43 Å", "log10_prefactor": 14.1}, {"step": "2 H* → H2*", "times": "10", "rev-vdW-DF2": [1.09, 1.13, 1.6, 3.8, 5.3], "r²SCAN+rVV10": [1.22, 1.23, 0.1, 2.6, 4.3], "optB88-vdW": [1.1, 1.15, 1.4, 3.6, 5.1], "RPBE": [1.1, 1.13, 1.5, 3.7, 5.2], "bonds_at_the_saddle": "H–H 1.11 Å", "log10_prefactor": 13.7}, {"step": "H2* → H2(g)", "times": "10", "values": "as above"}, {"step": "Mo* → Mo(s)", "reaction_energy_eV": {"rev-vdW-DF2": -0.52, "r²SCAN+rVV10": -0.58, "optB88-vdW": -0.5, "RPBE": -0.5}}]}, "by_thermodynamics": {"about": "Each reactant's most favourable overall reaction by itself or with the film, whatever its rate, among the calculated solids and this network's gases, by rev-vdW-DF2's free energy at 300 °C.", "Mo(PhEt)2": {"reaction": "31 Mo(s) + Mo(PhEt)2(g) → 16 Mo2C(s) + 10 H2(g)", "electronic energy, and free energy at 200, 300 and 400 °C with each gas at 1 bar, in eV": {"rev-vdW-DF2": [-8.81, -16.41, -17.45, -18.54], "r²SCAN+rVV10": [-7.02, -14.62, -15.66, -16.75], "optB88-vdW": [-8.04, -15.63, -16.67, -17.76], "RPBE": [-4.61, -12.21, -13.25, -14.34]}, "agreement": "The functionals agree on the sign at 300 °C, where they differ by up to 4.20 eV, or 27% of its mean size."}, "O3": {"reaction": "3/2 Mo(s) + O3(g) → 3/2 MoO2(s)", "electronic energy, and free energy at 200, 300 and 400 °C with each gas at 1 bar, in eV": {"rev-vdW-DF2": [-10.72, -9.65, -9.43, -9.23], "r²SCAN+rVV10": [-11.53, -10.45, -10.24, -10.03], "optB88-vdW": [-11.21, -10.13, -9.92, -9.71], "RPBE": [-9.26, -8.18, -7.97, -7.76]}, "agreement": "The functionals agree on the sign at 300 °C, where they differ by up to 2.27 eV, or 24% of its mean size."}, "H2": "none"}, "decomposition_in_the_gas": {"method": "Single points in Gaussian bases in our DFT code, on PBE0-D3(BJ) structures, for the single steps that a search with the learned potential OrbMol-v2 found likeliest. Saddles have transition-state theory's rates, and bonds that break without one a ceiling, from rejoining at every collision. The rates are for 10 Pa of the vapour in 100 Pa of N2, and are forward ones alone, so less is lost where the products rejoin. Surfaces, chains and routes of several steps aren't counted, and can be far faster. Against 5 measured rates of silanes' and aluminium alkyls' eliminations at high pressure, the rates were off by a mean factor of 18.1 in ωB97M-V, 19.8 in PBE0-D3(BJ) and 86.0 in r²SCAN-D4. As free-energy barriers, in ωB97M-V, 8 differences between them of over 0.2 eV (0.68 on average) were 29% off, and 100% had the right sign. So ωB97M-V missed our pass mark (tenfold, with differences under 50% off and 85% right in sign). No transition metal's rate was checked, nor the slowing at low pressure. These rates aren't in the simulation.", "Mo(PhEt)2": {"fastest_at_400_°C": "Mo(PhEt)2 → Mo(cyclo[C(CH2)CHCHCHCHCH])(PhEt) + CH3", "log10 of a ceiling on the calculated channels' forward rate per second at 200, 300 and 400 °C": {"ωB97M-V": [-14.9, -8.8, -4.5], "PBE0-D3(BJ)": [-14.3, -8.4, -4.2], "r²SCAN-D4": [-11.4, -6.0, -2.1], "ωB97M(2)": [-17.5, -11.0, -6.4]}}, "O3": {"fastest_at_400_°C": "O3 → O2 + O", "log10 of a ceiling on the calculated channels' forward rate per second at 200, 300 and 400 °C": {"ωB97M-V": [0.5, 1.8, 2.7], "PBE0-D3(BJ)": [0.5, 1.8, 2.7], "r²SCAN-D4": [-1.4, 0.2, 1.4], "ωB97M(2)": [0.3, 1.6, 2.5], "CCSD(T)": [-1.6, 0.1, 1.3]}}, "H2": {"fastest_at_400_°C": "H2 → 2 H", "log10 of a ceiling on the calculated channels' forward rate per second at 200, 300 and 400 °C": {"ωB97M-V": [-39.8, -31.6, -25.8], "PBE0-D3(BJ)": [-38.0, -30.1, -24.5], "r²SCAN-D4": [-39.4, -31.3, -25.6], "ωB97M(2)": [-39.8, -31.6, -25.8], "CCSD(T)": [-40.2, -31.9, -26.1]}}}}, "simulated_growth": {"about": "Simulated every 25 °C. Growth is the metal's atoms a nm² in the last cycle, and counts from 0.15. It's unlimited, as in chemical vapour deposition, if it's over 30 or if a dose of the precursor by itself still deposits over a quarter as much after 200 to 1,900 s of it, on the shared steps, which lack any traps or routes that this cycle's add. That deposit may then still be changing, by tenfold or more. What one reactant deposits otherwise is named at about that share, and etching is a net loss of the metal. Such rates assume an endless supply of gas. Self-limited growth needn't be saturated, since the cycle may clear the residues that stop a reactant by itself. A window is where growth is self-limited, the metal's share of the deposit is within 9 at.% of the film's, the precursor doesn't go on depositing with its residues, and no foreign solid is named. One is named only if it's favoured at the end of every dose (in unlimited growth, of the precursor's), among the elements and the incomplete set of compounds, nearly all binary, that were calculated. The face also has to hold over one atom a nm² of each of its foreign elements, even if only in whole ligands, so a solid may be favoured within a window too. Of several, the one that gains most for each of its atoms is named, though another may be more stable. Wherever growth passed those tests as self-limited, up to five cycles were also run with the precursor's dose 100 times as long, and likewise with that of any co-reactant with Al or Zn. The precursor's part of a deposit is its metal, and that co-reactant's is all the rest. Unless that part was then under 4.5 atoms a nm², or under 7.5 times the usual growth, whole runs followed with the dose 10 and 100 times as long, and one that swings gives its mean. A rise from one length to the next is steep if each usual dose's length adds over 0.15 atoms a nm², and over a quarter of the usual growth. Growth doesn't count as self-limited where that part passes 45 atoms a nm² (80 for the precursor on a metal, with a co-reactant of Si or B, or with one of Al or Zn where the precursor alone deposits under 0.15) with or after a steep rise, even if it then levels off. Where the hundredfold dose gave under 45, but over 13.5 and over 22.5 times the usual growth, a dose 1,000 times as long was run too, which counts only if its own rise is steep. All those runs start from the clean face, which a longer dose can poison sooner, so a rise can be missed. All four functionals put every checked deposition from a halide, a carbonyl or RuO4 too far uphill, by about half of its enthalpy's mean size, so a lack of growth, or etching, may be false even where they agree.", "doubt": "In the model all sites are alike, and each fragment and top has the best place that was found, so on this face every site can act as the step's edge, and the terraces have no paths of their own. As the precursor lands, a ligand already lets go of much of its hold on the metal, so its binding includes that, and its first barriers aren't those of the whole molecule. Whether a search finds such a form is partly chance, and can make similar precursors' binding differ by over 2 eV. The precursor's carbon has no sink in the model's main runs, so any that stays shuts the face, and limits the growth by assumption. A lack of deposition by the precursor alone, or a window's upper end, is therefore no sign that it's stable. Only bare C atoms and chains become graphite, so any other fragments can jam the face, and delay that by over 100 K. That rate is an upper bound, and the pressure can be several powers of ten off, so any etching, onset or end of growth there is unsure. Near or below the simulated amounts of C* and O*, DFT's layers rebuild the face or react, so their saturation is unsure, and a real face may go on reacting. Whether rev-vdW-DF2 has a window rests on which adsorbates are assumed to crowd each other.", "rev-vdW-DF2": {"outcomes": {"50 to 300 °C": "no growth of Mo, with solid MoO2 favoured", "325 °C": "self-limited growth, with solid MoO2 favoured", "350 to 475 °C": "self-limited growth", "500 to 650 °C": "unlimited growth, with solid MoC favoured"}, "°C": [100, 150, 200, 250, 300], "Mo in a cycle": [0, 0, 0, 0, 0], "Mo from the precursor alone, with no sink for its carbon": [0, 0, 0, 0, 0, 0], "Mo from the precursor alone, if its residues can form solids, and its carbon graphite, with no barrier": [0, 0, 2.3, 120000, 120000], "atoms a nm² in a cycle with longer doses of Mo(PhEt)2": {"325 °C": {"times as long": [1, 10, 100, 1000], "Mo": [35, 65]}, "350 °C": {"times as long": [1, 10, 100], "Mo": [23, 40]}}, "C left in broken ligands by its first dose": [12], "at_300_°C_where_the_cycles_give_no_growth": {"left_on_each_nm2": {"O*": 21}, "most_limiting_step": "Mo(PhEt)* → Mo(cyclo[C(CHCH3)CHCHCHCHCH])* + H*, in the dose and purge of H2. Its barrier on the bare face is 0.34 eV. Made ten times faster both ways, it raises the growth a few cycles later from 3.1e-06 to 2.7e-05, the most of 35 tried that pile up no residue. Over the last 20 of 200 more cycles the mean growth is 2.8e-05 with that haste, and 2.9e-06 without."}}, "r²SCAN+rVV10": {"outcomes": {"50 to 375 °C": "no growth of Mo, with solid MoO2 favoured", "400 to 650 °C": "self-limited growth"}, "°C": [100, 150, 200, 250, 300], "Mo in a cycle": [0, 0, 0, 0, 0, 0], "Mo from the precursor alone, with no sink for its carbon": [0, 0, 0.0057, 0, 0, 0, 0], "Mo from the precursor alone, if its residues can form solids, and its carbon graphite, with no barrier": [0, 0], "at_375_°C_where_the_cycles_give_no_growth": {"left_on_each_nm2": {"O*": 20, "H*": 0.099}, "most_limiting_step": "2 OH* → H2O* + O*, in the dose and purge of H2. Its barrier on the bare face is 1.05 eV. Made ten times faster both ways, it raises the growth a few cycles later from 2.3e-05 to 0.11, the most of 33 tried that pile up no residue. Over the last 20 of 200 more cycles the mean growth is 0.11 with that haste, and 2.3e-05 without."}}, "optB88-vdW": {"outcomes": {"50 to 300 °C": "no growth of Mo, with solid MoO2 favoured", "325 °C": "growth, with solid MoO2 favoured; the deposit rises steeply with a longer dose of Mo(PhEt)2, to several layers", "350 °C": "unlimited growth, with solid MoC favoured", "375 to 575 °C": "unlimited growth, with solid MoC favoured; the precursor by itself deposits more if its residues can form Mo2C", "600 °C": "unlimited growth, with solid MoC favoured; the precursor by itself deposits more if its residues can form MoC", "625 to 650 °C": "unlimited growth, with solid MoC favoured"}, "°C": [100, 150, 200, 250, 300], "Mo in a cycle": [0, 0, 0, 0, 0], "Mo from the precursor alone, with no sink for its carbon": [0, 0.0067, 0, 0, 0, 0, 0], "the same if its residues can form solids": [0, 0.0067, 0, 0, 0, 0], "Mo from the precursor alone, if its residues can form solids, and its carbon graphite, with no barrier": [0, 120000], "atoms a nm² in a cycle with longer doses of Mo(PhEt)2": {"325 °C": {"times as long": [1, 10, 100], "Mo": [170, 960]}}, "C left in broken ligands by its first dose": [12], "at_300_°C_where_the_cycles_give_no_growth": {"left_on_each_nm2": {"O*": 22}, "most_limiting_step": "2 OH* → H2O* + O*, in the dose and purge of H2. Its barrier on the bare face is 0.99 eV. Made ten times faster both ways, it raises the growth a few cycles later from 3.7e-08 to 4.4e-06, the most of 1 tried that pile up no residue. Over the last 20 of 200 more cycles the mean growth is 4.4e-06 with that haste, and 1.8e-08 without."}}, "RPBE": {"outcomes": {"50 to 225 °C": "no growth of Mo, with solid Mo4O11 favoured", "250 to 275 °C": "unlimited growth, with solid Mo2C favoured", "300 to 350 °C": "unlimited growth, with solid Mo2C favoured; the precursor by itself deposits more if its residues can form Mo2C", "375 °C": "unlimited growth; the precursor by itself deposits more if its residues can form Mo2C", "400 to 650 °C": "unlimited growth, with solid Mo2C favoured; the precursor by itself deposits more if its residues can form Mo2C"}, "°C": [100, 150, 200, 250, 300], "Mo in a cycle": [0, 0, 0, 110000, 110000], "Mo from the precursor alone, with no sink for its carbon": [0, 0, 0, 0, 0, 0, 0], "the same if its residues can form solids": [0, 0, 0, 0, 34000, 68000, 120000], "Mo from the precursor alone, if its residues can form solids, and its carbon graphite, with no barrier": [0, 150000, 140000, 130000, 120000, 0, 120000], "C left in broken ligands by its first dose": [15, 15], "at_225_°C_where_the_cycles_give_no_growth": {"left_on_each_nm2": {"MoO3*": 3.5, "H*": 0.089}, "most_limiting_step": "Mo(PhEt)* → Mo(cyclo[C(CHCH3)CHCHCHCHCH])* + H*, in the dose and purge of Mo(PhEt)2. Its barrier on the bare face is 0.10 eV. Made ten times faster both ways, it raises the growth a few cycles later from 1.4e-06 to 2.2e-06, the most of 1 tried that pile up no residue. Over the last 20 of 200 more cycles the mean growth is 1.7e-06 with that haste, and 4.9e-07 without."}}, "rev-vdW-DF2, if every adsorbate crowds every other": {"50 to 125 °C": "no growth of Mo, with solid MoO2 favoured", "150 to 250 °C": "no growth of Mo, with solid C favoured", "275 to 350 °C": "no growth of Mo, with solid MoO2 favoured", "375 to 575 °C": "no growth of Mo, with solid MoO2 favoured; the precursor by itself deposits more if its residues can form Mo2C", "600 to 625 °C": "no growth of Mo, with solid MoO2 favoured", "650 °C": "no growth of Mo, with solid MoO2 favoured; the precursor by itself deposits more if its residues can form MoC"}}, "one_simulated_cycle": {"about": "Only the largest amounts are given.", "doses": [{"dose": "Mo(PhEt)2", "gases_given_off_less_taken_up": {"PhEt(g)": 24, "cyclo[C(CHCH2)CHCHCHCHCH](g)": 5.2}, "left_after_its_purge": {"C*": 7.0, "C2*": 1.2, "MoO2*": 0.24}}, {"dose": "O3", "gases_given_off_less_taken_up": {"O2(g)": 22000000, "O3(g)": -15000000}, "left_after_its_purge": {"O*": 21, "MoO3*": 0.24}}, {"dose": "H2", "gases_given_off_less_taken_up": {"H2(g)": -2.1, "H2O(g)": 2.1}, "left_after_its_purge": {"O*": 19, "MoO3*": 0.17}}]}, "simulated_window_up_to_400_°C": {"optB88-vdW": "none", "RPBE": "none", "rev-vdW-DF2, if every adsorbate crowds every other": "none", "caveat": "Within rev-vdW-DF2's window, a long dose of the precursor by itself favours solid C. It might go on decomposing on that solid, which the model can't show, so a real window may end far lower.", "solids_within_a_cycle": "The model keeps such atoms on top, for another dose to remove, so a real film may be less pure, or that solid.", "self-limited growth, without the window's other conditions": {"optB88-vdW": "none", "RPBE": "none"}}}